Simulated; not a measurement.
{"formula": "Ba3Zn2Bi4", "space_group": "C2/m", "property": "electric field gradients and quadrupole couplings", "method": {"name": "r²SCAN+rVV10", "program": "dft", "known_error": "In our tests on 74 crystals, 83 quadrupole couplings of various elements lay typically 10% from the measured ones, and within 25% four times in five, though small ones can be far off."}, "notes": ["The gradients are for atoms at rest. Vzz is the tensor's principal value of largest size. A coupling is the size of eQVzz/h, for the isotope's tabulated quadrupole moment Q (Stone, IAEA, INDC(NDS)-0833, 2021, and for Bi arXiv:2503.19488). A site's number counts its element's sites in the structure's order. The gradients are calculated with harder PAW data than usual, which can change the gradients at elements other than Bi by about a tenth.", "Spin–orbit coupling is left out, which can move the gradients at and beside Bi. In our tests it moved some heavy elements' by next to nothing, and Bi's in Bi₂Se₃ by over half."], "caution": "Some of these results are doubtful; see the notes after them.", "values": {"sites": {"Ba1": {"Vzz_1e21_V_per_m2": 5.76, "asymmetry": 0.71, "isotope": "137Ba", "quadrupole_coupling_size_MHz": 32.9, "highest_NQR_line_MHz": 17.8}, "Ba2": {"Vzz_1e21_V_per_m2": 2.77, "asymmetry": 0.1, "isotope": "137Ba", "quadrupole_coupling_size_MHz": 15.8, "highest_NQR_line_MHz": 7.91}, "Zn": {"Vzz_1e21_V_per_m2": -0.72, "asymmetry": 0.35, "isotope": "67Zn", "quadrupole_coupling_size_MHz": 2.11, "highest_NQR_line_MHz": 0.619}, "Bi1": {"Vzz_1e21_V_per_m2": 19.6, "asymmetry": 0.78, "Vzz_axis": "along b", "isotope": "209Bi", "quadrupole_coupling_size_MHz": 200, "highest_NQR_line_MHz": 31.6}, "Bi2": {"Vzz_1e21_V_per_m2": 79.7, "asymmetry": 0.7, "Vzz_axis": "towards a neighbouring Bi", "isotope": "209Bi", "quadrupole_coupling_size_MHz": 813, "highest_NQR_line_MHz": 130}}}, "structure": {"cell": {"a": 17.906, "b": 4.893, "c": 7.769, "beta": 112.7}, "sites": [["Ba", "2a", 0, 0, 0], ["Ba", "4i", 0.1435, 0, 0.6076], ["Zn", "4i", 0.3346, 0, 0.039], ["Bi", "4i", 0.2069, 0, 0.1734], ["Bi", "4i", 0.4978, 0, 0.3061]], "relaxed_in": "r²SCAN+rVV10", "starting_structure": "a calculated one from the Open Quantum Materials Database"}, "ground_state": {"method": "r²SCAN+rVV10", "program": "dft", "energy_above_hull_meV_per_atom": 20, "magnetic_order": "none"}, "notes_on_the_results": {"notes": ["By Löwdin's projections, Bi1's p orbital along the axis of Vzz holds 1.35 electrons, and the two across it 1.37 each on average; Bi2's p orbital along the axis of Vzz holds 0.96 electrons, and the two across it 1.37 each on average. These counts move charge from anions to cations, so they compare only between sites with like neighbours, and to about 0.03 electron. In our tests such counts followed large changes of a gradient, but not always those of about 10%.", "At Ba1, Ba2 and Zn, a coarser mesh of k-points may change the gradient by up to a quarter, or by 0.04 × 10²¹ V/m² where it is small."]}, "run_times": {"this_property": ["r²SCAN+rVV10 single point with electric field gradients, 2 runs (9 atoms, 800 eV cutoff): 88 s (648 k-points) and 2.6 min (1,617 k-points) on 16 vCPUs (AMD EPYC).", "r²SCAN+rVV10 single point (9 atoms, 300 k-points): 22 s on 16 vCPUs (AMD EPYC).", "Together these used 71 vCPU-minutes."]}}